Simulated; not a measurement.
{"material": "amorphous SiO₂/largely crystalline HfO₂ with an oxide layer of 75% La and 25% Ga", "family": "dipole layers between amorphous silica and largely crystalline hafnia", "design": {"dopant": "La", "codopant": "Ga", "share": 25}, "added_cations_1e14_per_cm2": {"Ga": 1.81, "La": 5.44}, "method": "Learned potentials made this structure. NEP89 quenched the two films, and PET-MAD relaxed them, and then, with every mass set to 25 u, melted the middle of the stack at 5000 K, held it at 3200 K for 4.5 ps, cooled it to 1400 K in 9 ps and then to 100 K, and relaxed it. r²SCAN at 500 eV (PAW, Γ point, dipole correction) then relaxed it for up to 12 steps, towards 0.12 eV/Å. Atoms tagged 0 stayed where the potentials put them, and those tagged 2 moved as one body. The undoped stacks' and crystalline oxides' values were calculated beforehand in the DFT code, with the same PAW files. A threshold shift is the vacuum step of a blank, which is the same stack with a layer of HfO₂, less this stack's.", "check_against_measurements": "This method missed its check: for six elements, differences between mean shifts were 0.32 V off, where 0.25 was allowed and predicting no change gives 0.44. That supports a large change's direction, and not its size. The other quantities are unchecked. No measured shift was compared for Ga.", "limits": "There is no silicon channel, gate metal or fixed charge, and the layer was put at the interface by hand. The potentials have no explicit long-range electrostatics. PET-MAD's energies favour large dipoles more than r²SCAN's do, so it probably exaggerates differences between layers. The slab's free faces can set its gap. The melt's height is fixed by an assumed volume for each oxide, which the added thickness mostly repeats.", "note": "This is one small glass. Its step scatters from glass to glass by 0.6 to 1.2 V, depending on the layer, so only the mean of many is a prediction. A state's shares are as the DFT code divides it among the atoms, and another division would give other shares.", "zero_of_the_shifts": "The blank only adds HfO₂ to HfO₂, which should shift nothing, yet its vacuum step lies 0.26 ± 0.05 V from that of the stack with no layer, for an unknown cause. So the zero of these shifts is unsure by about that much, and those from the blank were mostly more negative than the measured ones.", "threshold_shift_of_all_cells_V": {"mean": -0.557, "standard_error": 0.062, "cells": 128, "mean_from_the_stack_with_no_layer": -0.292}, "r2SCAN": {"vacuum_step_hafnia_less_silica_eV": -0.018, "slab_gap_eV": 3.991, "highest_filled_state_shares": {"Si": 0.0, "O": 0.95, "Hf": 0.05, "La": 0.0, "Ga": 0.0}, "lowest_empty_state_shares": {"Si": 0.05, "O": 0.36, "Hf": 0.08, "La": 0.49, "Ga": 0.02}, "threshold_shift_V": -2.287, "largest_force_left_eV_per_angstrom": 0.06, "dopants": {"Ga": {"effective_coordination_number": 3.97, "oxygen_bond_angstrom": 1.837, "share_of_its_oxygens_on_Si": 0.38, "share_of_its_oxygens_on_Hf": 0.75}, "La": {"effective_coordination_number": 5.61, "oxygen_bond_angstrom": 2.43, "share_of_its_oxygens_on_Si": 0.52, "share_of_its_oxygens_on_Hf": 0.76}}, "Si_O_Si_bridges": 38, "oxygens_on_one_Si": 20, "O_O_bonds": 0}, "structure_from_the_learned_potentials": {"cell_angstrom": [10.5, 10.5, 29.0], "elements": "Si O Si Si Si O O Si O O Si O O O O O Si O Si O O O O Si O Si Si O O O O Si O O O Si Si Si O O O Si Si Si Si O Si O O O O O O Si O O Si O O O O O O O O O Si O O Si O O Hf Hf O O O O Hf O Hf O O O O O O O Hf O O O O Hf Hf O O O Hf Hf O O Hf Hf O O O Hf O O O O O O O Hf Hf O Hf O O O O O O O O Hf O Hf O Hf Hf O O Hf O Hf O Hf O Hf Hf O La O La O O O O O O Ga Ga La La La La O O O O O", "tags": "00010100000110000111010101100011010000111011011010101100001101001110101121222121112211121121222212212221221122112221221111221112121121122122111111111111111111111111", "positions_angstrom": [[4.517, 4.554, 6.022], [3.075, 4.313, 6.716], [4.161, 9.939, 6.039], [8.547, 7.03, 11.718], [8.043, 7.101, 6.105], [4.146, 0.622, 10.085], [4.951, 3.144, 5.366], [3.866, 0.668, 8.52], [1.1, 3.578, 8.382], [8.564, 9.489, 8.471], [5.426, 1.963, 6.383], [9.414, 10.019, 10.871], [1.076, 9.929, 12.518], [9.339, 2.092, 8.11], [1.422, 2.11, 6.275], [8.844, 5.83, 5.508], [1.598, 0.598, 6.856], [6.766, 10.345, 10.306], [3.164, 2.537, 14.208], [7.787, 8.009, 10.671], [9.036, 8.365, 6.167], [4.006, 4.656, 10.894], [6.899, 2.22, 6.948], [9.464, 3.7, 15.439], [2.257, 0.732, 8.334], [4.534, 6.169, 10.625], [8.124, 9.494, 10.026], [7.51, 6.721, 7.603], [4.508, 1.939, 7.737], [8.569, 0.456, 6.214], [3.264, 7.044, 9.998], [1.875, 7.003, 10.825], [5.689, 4.797, 7.129], [7.277, 3.913, 12.882], [2.621, 10.382, 5.82], [6.006, 6.187, 7.901], [9.541, 4.578, 6.224], [8.461, 1.982, 6.729], [4.917, 6.932, 11.989], [5.712, 6.128, 9.484], [0.896, 8.254, 10.446], [9.264, 9.726, 7.004], [9.29, 8.608, 16.515], [7.536, 5.159, 13.845], [1.624, 3.633, 6.829], [4.764, 3.034, 14.096], [0.095, 9.127, 11.59], [5.227, 0.574, 5.568], [9.089, 5.702, 11.034], [0.638, 4.596, 5.965], [0.592, 4.5, 12.626], [5.017, 7.252, 7.181], [9.724, 7.935, 12.408], [5.43, 0.38, 11.114], [9.304, 4.631, 7.858], [4.519, 5.859, 5.031], [5.155, 7.275, 5.554], [0.322, 10.137, 7.048], [7.624, 6.598, 12.984], [5.633, 1.869, 11.623], [6.736, 7.377, 5.17], [6.652, 0.997, 16.883], [4.384, 8.617, 5.133], [4.37, 9.854, 7.679], [1.13, 5.6, 10.394], [10.086, 3.478, 10.351], [10.433, 4.836, 11.239], [8.979, 3.137, 5.707], [6.353, 5.348, 14.93], [10.008, 3.449, 8.743], [4.968, 9.809, 12.241], [3.259, 6.225, 15.693], [3.691, 2.958, 22.448], [1.929, 7.313, 19.61], [8.934, 1.547, 21.963], [3.693, 1.585, 23.923], [1.943, 4.076, 22.146], [3.735, 8.102, 20.32], [0.192, 2.961, 22.444], [7.334, 0.131, 19.76], [8.293, 1.11, 15.639], [3.096, 1.429, 15.388], [5.439, 1.547, 21.962], [3.688, 6.845, 23.894], [3.496, 2.739, 20.429], [2.967, 0.818, 18.312], [2.245, 8.035, 17.797], [1.946, 9.332, 22.134], [5.192, 6.732, 19.754], [9.418, 10.234, 16.817], [7.191, 4.406, 23.967], [4.53, 3.616, 16.912], [3.688, 4.403, 23.969], [0.194, 8.215, 22.415], [5.439, 5.554, 23.532], [8.94, 4.072, 22.152], [5.602, 4.844, 19.295], [3.697, 9.641, 23.953], [8.944, 0.291, 23.54], [3.862, 8.307, 13.114], [5.439, 4.073, 22.157], [0.193, 4.406, 23.961], [7.194, 8.212, 22.419], [4.483, 4.749, 15.315], [0.19, 6.845, 23.886], [5.437, 6.8, 21.94], [5.159, 7.389, 17.842], [10.466, 4.069, 18.542], [5.448, 9.33, 22.138], [1.943, 6.805, 21.936], [0.162, 8.077, 20.34], [0.506, 5.86, 19.237], [7.188, 1.587, 23.924], [0.195, 9.643, 23.953], [0.193, 1.586, 23.914], [9.095, 1.279, 19.863], [3.695, 8.213, 22.416], [7.188, 6.846, 23.895], [3.681, 8.087, 16.456], [3.254, 5.732, 19.444], [4.682, 9.79, 16.797], [0.289, 0.323, 19.722], [8.935, 6.802, 21.937], [7.198, 9.642, 23.958], [9.173, 2.401, 18.195], [7.351, 2.704, 20.353], [2.581, 8.672, 14.716], [1.943, 5.554, 23.525], [9.039, 7.918, 17.985], [7.188, 2.959, 22.45], [0.114, 2.861, 20.309], [9.108, 6.871, 19.7], [8.941, 5.553, 23.527], [1.864, 3.27, 18.428], [8.646, 5.066, 18.959], [5.446, 0.291, 23.542], [1.947, 1.549, 21.961], [1.823, 1.586, 19.738], [8.943, 9.33, 22.135], [1.946, 0.291, 23.539], [5.207, 2.101, 18.734], [4.403, 1.2, 17.013], [3.8, 3.914, 18.889], [7.119, 7.614, 20.054], [0.845, 10.397, 14.756], [7.763, 8.479, 15.887], [7.168, 9.11, 13.774], [10.422, 4.467, 16.498], [10.459, 8.025, 15.582], [7.958, 3.208, 15.835], [9.096, 10.286, 14.248], [10.054, 2.247, 15.017], [2.619, 4.021, 14.615], [6.301, 2.431, 13.206], [6.042, 1.389, 20.179], [1.085, 6.137, 14.543], [7.079, 3.568, 18.025], [2.589, 3.066, 10.921], [6.749, 9.199, 17.944], [5.11, 8.109, 14.557], [6.87, 0.992, 14.135], [2.584, 1.988, 12.826], [9.085, 5.0, 14.441], [2.192, 7.078, 12.438]]}, "structure_after_r2SCAN": {"cell_angstrom": [10.5, 10.5, 29.0], "elements": "Si O Si Si Si O O Si O O Si O O O O O Si O Si O O O O Si O Si Si O O O O Si O O O Si Si Si O O O Si Si Si Si O Si O O O O O O Si O O Si O O O O O O O O O Si O O Si O O Hf Hf O O O O Hf O Hf O O O O O O O Hf O O O O Hf Hf O O O Hf Hf O O Hf Hf O O O Hf O O O O O O O Hf Hf O Hf O O O O O O O O Hf O Hf O Hf Hf O O Hf O Hf O Hf O Hf Hf O La O La O O O O O O Ga Ga La La La La O O O O O", "tags": "00010100000110000111010101100011010000111011011010101100001101001110101121222121112211121121222212212221221122112221221111221112121121122122111111111111111111111111", "positions_angstrom": [[4.517, 4.554, 6.022], [3.075, 4.313, 6.716], [4.161, 9.939, 6.039], [8.723, 7.305, 11.79], [8.043, 7.101, 6.105], [4.242, 0.676, 10.068], [4.951, 3.144, 5.366], [3.866, 0.668, 8.52], [1.1, 3.578, 8.382], [8.564, 9.489, 8.471], [5.426, 1.963, 6.383], [9.545, 10.256, 10.755], [1.25, 10.312, 12.314], [9.339, 2.092, 8.11], [1.422, 2.11, 6.275], [8.844, 5.83, 5.508], [1.598, 0.598, 6.856], [6.898, 10.589, 10.253], [3.382, 2.95, 14.342], [7.89, 8.24, 10.756], [9.036, 8.365, 6.167], [3.999, 4.73, 10.929], [6.899, 2.22, 6.948], [9.895, 4.11, 15.321], [2.257, 0.732, 8.334], [4.586, 6.209, 10.658], [8.217, 9.675, 10.026], [7.51, 6.721, 7.603], [4.508, 1.939, 7.737], [8.569, 0.456, 6.214], [3.381, 7.165, 10.023], [1.969, 7.201, 10.816], [5.689, 4.797, 7.129], [7.446, 4.253, 12.885], [2.621, 10.382, 5.82], [6.006, 6.187, 7.901], [9.541, 4.578, 6.224], [8.461, 1.982, 6.729], [5.031, 6.949, 12.029], [5.743, 6.135, 9.486], [1.045, 8.481, 10.384], [9.264, 9.726, 7.004], [9.631, 9.2, 16.499], [7.826, 5.463, 13.866], [1.624, 3.633, 6.829], [4.985, 3.374, 14.099], [0.261, 9.414, 11.489], [5.227, 0.574, 5.568], [9.228, 5.927, 11.185], [0.638, 4.596, 5.965], [0.844, 4.392, 12.393], [5.017, 7.252, 7.181], [9.902, 8.272, 12.385], [5.557, 0.584, 11.071], [9.304, 4.631, 7.858], [4.519, 5.859, 5.031], [5.155, 7.275, 5.554], [0.322, 10.137, 7.048], [7.815, 6.94, 13.076], [5.737, 2.066, 11.61], [6.736, 7.377, 5.17], [7.045, 1.523, 16.878], [4.384, 8.617, 5.133], [4.37, 9.854, 7.679], [1.154, 5.848, 10.343], [10.014, 3.649, 10.319], [10.528, 4.983, 11.176], [8.979, 3.137, 5.707], [6.735, 5.658, 15.044], [10.008, 3.449, 8.743], [5.201, 9.978, 12.202], [3.612, 6.654, 15.773], [4.099, 3.614, 22.406], [2.334, 7.922, 19.562], [9.342, 2.203, 21.921], [4.101, 2.241, 23.881], [2.351, 4.732, 22.104], [4.14, 8.727, 20.27], [0.6, 3.617, 22.402], [7.739, 0.778, 19.754], [8.616, 1.564, 15.552], [3.311, 1.975, 15.623], [5.847, 2.203, 21.92], [4.096, 7.501, 23.852], [3.908, 3.403, 20.388], [3.475, 1.285, 18.479], [2.639, 8.584, 17.717], [2.354, 9.988, 22.092], [5.583, 7.318, 19.748], [9.88, 10.812, 16.693], [7.599, 5.062, 23.925], [4.868, 4.132, 16.846], [4.096, 5.059, 23.927], [0.602, 8.872, 22.373], [5.847, 6.21, 23.49], [9.348, 4.729, 22.11], [5.994, 5.462, 19.188], [4.105, 10.298, 23.911], [9.352, 0.947, 23.498], [4.143, 8.478, 13.074], [5.847, 4.729, 22.114], [0.601, 5.062, 23.919], [7.602, 8.868, 22.377], [4.791, 5.193, 15.229], [0.598, 7.501, 23.844], [5.845, 7.456, 21.898], [5.542, 7.996, 17.834], [10.876, 4.654, 18.479], [5.856, 9.986, 22.095], [2.351, 7.461, 21.894], [0.569, 8.681, 20.287], [0.915, 6.471, 19.131], [7.596, 2.244, 23.882], [0.603, 10.299, 23.911], [0.601, 2.243, 23.872], [9.493, 1.94, 19.84], [4.103, 8.869, 22.374], [7.596, 7.502, 23.853], [4.112, 8.581, 16.424], [3.653, 6.335, 19.442], [5.037, 10.339, 16.643], [0.677, 0.98, 19.699], [9.343, 7.458, 21.895], [7.606, 10.298, 23.916], [9.568, 3.03, 18.156], [7.757, 3.373, 20.301], [2.864, 8.976, 14.617], [2.351, 6.21, 23.483], [9.385, 8.56, 17.979], [7.596, 3.615, 22.408], [0.515, 3.522, 20.264], [9.517, 7.468, 19.662], [9.349, 6.209, 23.485], [2.274, 3.813, 18.36], [9.062, 5.688, 18.841], [5.854, 0.947, 23.499], [2.355, 2.205, 21.919], [2.246, 2.191, 19.736], [9.351, 9.986, 22.093], [2.354, 0.947, 23.496], [5.624, 2.738, 18.694], [4.763, 1.731, 17.067], [4.189, 4.535, 18.826], [7.514, 8.221, 20.012], [1.171, 10.892, 14.567], [8.081, 9.147, 15.909], [7.467, 9.536, 13.75], [10.811, 4.955, 16.371], [10.722, 8.496, 15.561], [8.391, 3.637, 15.748], [9.4, 10.736, 14.124], [10.469, 2.653, 14.926], [2.898, 4.491, 14.549], [6.462, 2.753, 13.134], [6.453, 2.055, 20.145], [1.43, 6.706, 14.726], [7.477, 4.194, 17.916], [2.502, 3.188, 11.167], [7.1, 9.799, 17.994], [5.416, 8.378, 14.506], [7.123, 1.384, 14.111], [2.726, 2.147, 13.122], [9.448, 5.348, 14.27], [2.3, 7.327, 12.421]]}, "run_times": ["melt and quench of 2 cells with the learned potential PET-MAD, 64 runs (164 atoms): 2,234 to 7,259 s each on 4 vCPUs (AMD EPYC, Intel Xeon).", "r²SCAN relaxation, 128 runs (164 atoms): 120 to 1,363 s each on 16 vCPUs (AMD EPYC, Intel Xeon).", "HSE06 single point, 4 runs (164 atoms): 431 to 812 s each on 16 vCPUs (AMD EPYC, Intel Xeon)."]}